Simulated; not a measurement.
{"formula": "Nb2O5", "space_group": "P-1", "property": "orbital make-up of the electronic states", "method": {"name": "r²SCAN, with Löwdin's projections of the states", "program": "our DFT code", "known_error": "In our tests on 61 crystals, our DFT code and VASP agreed within 0.05 eV on a centre and 1 point on a share nine times in ten, but another choice of orbitals often changes a share by 10 to 60% of itself, and typically moves a centre by 0.1 eV, or by 0.3 for an early metal's d and 0.7 for a metal's p."}, "notes": ["Our DFT code projects the states on free atoms' orbitals, made orthogonal by Löwdin's method, and our own script averages over energy, so counts and shares are approximate.", "A shell's centre is the mean energy of the middle 80% of its filled states, over all its element's atoms, and its marks are the means around their 10% and 90% points. Its count includes its share of the bonds, so a formally empty shell has one too.", "What a shell has below the lowest energy that is counted, as in the 2s bands of N, O and F, is left out, so its count can be short.", "Energies are from the valence-band top, and states are counted down to −12 eV. A shell may have gaps between its marks, so its centre is a mean and needn't be a level. Weight in a distant band can pull a mark far out, and the centre too.", "The shares of the highest filled and the lowest empty state are means over any states that are degenerate with them. Those within 0.3 eV can differ, since a flatter band nearby can outweigh that state.", "The rest of the states lies in shells that aren't named, such as most elements' outer s, or in no orbital, as between the atoms. Most metals' empty p shells aren't projected on, so their neighbours' counts and shares take in part of that weight.", "The remaining notes are on the crystal's structure and ground state.", "The gap in r²SCAN is typically 20 to 30% too narrow, by our tests."], "caution": "The crystal's structure or ground state is in some doubt; see the notes after the results.", "structure": {"cell": {"a": 7.657, "b": 11.3, "c": 11.412, "alpha": 88.01, "beta": 80.29, "gamma": 80.28}, "sites": [["Nb", "2i", 0.0787, 0.2078, 0.4395], ["Nb", "2i", 0.1426, 0.3186, 0.1158], ["Nb", "2i", 0.187, 0.4471, 0.8006], ["Nb", "2i", 0.1993, 0.8877, 0.3218], ["Nb", "2i", 0.2515, 0.9962, 0.9971], ["Nb", "2i", 0.2654, 0.4143, 0.5254], ["Nb", "2i", 0.3038, 0.1143, 0.6754], ["Nb", "2i", 0.3061, 0.5551, 0.2177], ["Nb", "2i", 0.3605, 0.672, 0.8936], ["Nb", "2i", 0.404, 0.791, 0.5643], ["O", "1a", 0, 0, 0], ["O", "1d", 0.5, 0, 0], ["O", "2i", 0.043, 0.3603, 0.5194], ["O", "2i", 0.0567, 0.1354, 0.6357], ["O", "2i", 0.0772, 0.5113, 0.1868], ["O", "2i", 0.0994, 0.2665, 0.2891], ["O", "2i", 0.1234, 0.6329, 0.8681], ["O", "2i", 0.1551, 0.0387, 0.3932], ["O", "2i", 0.1699, 0.3814, 0.9553], ["O", "2i", 0.1702, 0.8111, 0.5123], ["O", "2i", 0.1914, 0.1643, 0.0675], ["O", "2i", 0.2072, 0.5307, 0.6388], ["O", "2i", 0.2242, 0.9349, 0.1661], ["O", "2i", 0.2447, 0.3091, 0.7076], ["O", "2i", 0.2544, 0.7065, 0.2705], ["O", "2i", 0.2723, 0.0744, 0.8332], ["O", "2i", 0.2866, 0.4761, 0.3688], ["O", "2i", 0.3072, 0.834, 0.9343], ["O", "2i", 0.3273, 0.2068, 0.485], ["O", "2i", 0.3413, 0.609, 0.0431], ["O", "2i", 0.3676, 0.9644, 0.606], ["O", "2i", 0.3735, 0.3592, 0.1392], ["O", "2i", 0.3776, 0.7359, 0.7132], ["O", "2i", 0.4262, 0.492, 0.8108], ["O", "2i", 0.4458, 0.8583, 0.3605], ["O", "2i", 0.4821, 0.6384, 0.4833]], "relaxed_in": "r²SCAN", "starting_structure": "a calculated one from the Materials Project"}, "values": {"filled_shells": {"Nb 4d": {"electrons_per_atom": 2.5, "centre_eV": -3.66, "lower_mark_eV": -5.2, "upper_mark_eV": -1.8}, "O 2p": {"electrons_per_atom": 4.8, "centre_eV": -2.36, "lower_mark_eV": -4.7, "upper_mark_eV": -0.6}}, "shares_within_0.3_eV_of_the_valence_band_top_percent": {"O 2p": 97, "Nb 4d": 1, "the rest": 1}, "shares_within_0.3_eV_of_the_conduction_band_bottom_percent": {"Nb 4d": 90, "O 2p": 8, "the rest": 1}, "shares_of_the_highest_filled_state_percent": {"O 2p": 98, "Nb 4d": 1, "the rest": 1}, "shares_of_the_lowest_empty_state_percent": {"Nb 4d": 92, "O 2p": 7, "the rest": 1}}, "ground_state": {"method": "r²SCAN", "program": "our DFT code", "energy_above_hull_meV_per_atom": 10, "magnetic_order": "none"}, "notes_on_the_results": {"notes": ["The remaining notes are on the crystal's structure and ground state.", "The crystal lies 10 meV per atom above another structure of this formula, a measured one (COD 1528678) in space group C2/c."]}, "run_times": {"this_property": ["Our DFT code, r²SCAN single point with density of states (70 atoms, 36 k-points, 200-point k-mesh for the density of states): 11 min on 16 vCPUs (AMD EPYC)."]}}